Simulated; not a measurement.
{"formula": "GaCr4N3", "space_group": "Cmcm", "property": "magnetic ground state among collinear orders", "method": {"name": "r²SCAN", "program": "dft", "known_error": "On metals of V to Ni other than oxides and halides in our tests, it told rightly whether a magnet has a net moment or is an antiferromagnet in 82 of 96, made strong magnets' net moments 14% too large on average, and gave moments to 13 of 22 that have no magnetic order. Its competing phases and elements may have used any of our builds. Put on one zero, their energies agreed within 0.13 meV per atom in nine of ten, but about one magnetic run in fifty ended in another state."}, "notes": ["The moments are spins alone, and a site's is that within a sphere whose radius is about 0.4 of its atom's shortest bond.", "A label such as Cr1 counts that element's sites, in the structure's order.", "Plain r²SCAN's moments in the antiferromagnetic metals that we tested were about right where the measured ones are large, but 1 to 2 μB too high where those are about 2 μB or less. Plain r²SCAN also gives moments, small or large, to many metals that have no magnetic order."], "caution": "Some of these results are doubtful; see the notes after them.", "structure": {"cell": {"a": 2.97, "b": 4.896, "c": 22.682}, "sites": [["Ga", "4c", 0, 0.3633, 0.25], ["Cr", "8f", 0, 0.0322, 0.158], ["Cr", "8f", 0, 0.3437, 0.0533], ["N", "4a", 0, 0, 0], ["N", "8f", 0, 0.3167, 0.6083]], "relaxed_in": "r²SCAN", "starting_structure": "a calculated one from the Open Quantum Materials Database"}, "values": {"magnetic_order": "antiferromagnetic", "kind_of_order_is_decided_in_this_method": true, "net_moment_μB_per_formula_unit": 0.0, "site_moments_μB": {"Ga": [0.04, -0.04], "Cr1": [2.23, -2.23], "Cr2": [2.31, -2.31], "N2": [0.03, -0.03]}, "list_of_orders": [{"order": "spins opposed in 1/3 of the Cr1–Cr2 pairs at 2.90 Å, 2/3 of the Cr2–Cr2 pairs at 2.92 Å, none of the Cr1–Cr1 pairs at 4.12 Å, all of the Cr1–Cr2 pairs at 4.12 Å and none of the Cr2–Cr2 pairs at 4.13 Å", "energy_meV_per_magnetic_atom": -167}, {"order": "the ground state's order (spins opposed in 1/3 of the Cr1–Cr2 pairs at 2.90 Å, 5/9 of the Cr2–Cr2 pairs at 2.92 Å, none of the Cr1–Cr1 pairs at 4.12 Å, all of the Cr1–Cr2 pairs at 4.12 Å and all of the Cr2–Cr2 pairs at 4.13 Å)", "energy_meV_per_magnetic_atom": -160}, {"order": "spins opposed in 2/3 of the Cr1–Cr2 pairs at 2.90 Å, 2/3 of the Cr2–Cr2 pairs at 2.92 Å, none of the Cr1–Cr1 pairs at 4.12 Å, none of the Cr1–Cr2 pairs at 4.12 Å and none of the Cr2–Cr2 pairs at 4.13 Å", "energy_meV_per_magnetic_atom": -153}, {"order": "parallel spins", "energy_meV_per_magnetic_atom": 0}]}, "ground_state": {"method": "r²SCAN", "program": "dft", "energy_above_hull_meV_per_atom": 17}, "notes_on_the_results": {"notes": ["By their coarse meshes of k-points, the list's energies can be several meV off.", "The crystal's relaxation began in space group P6_3/mmc with 16 atoms in the primitive cell, and didn't keep that symmetry.", "Spins are opposed in all of the Cr1–Cr2 pairs at 2.82 Å and in all of the Cr1–Cr1 pairs at 2.86 Å. The pairs that N bridges at over 140° are Cr–N–Cr at 4.10 to 4.14 Å (177 to 180°), all opposed.", "This is the lowest state found from 54 collinear starts. The list's distances and energies, per Cr, are from rougher runs with fewer k-points, on the structure relaxed from parallel spins. With the two compared states relaxed and with the full k-points, this state lies 212 meV per Cr below parallel spins. The order that is lowest in the list ends 9.5 meV per Cr above this one. The list leaves out further states, from −150 up."]}}